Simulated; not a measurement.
{"material": "amorphous SiO₂/largely crystalline HfO₂ with an oxide layer of Yb", "family": "dipole layers between amorphous silica and largely crystalline hafnia", "design": {"dopant": "Yb", "codopant": null, "share": 50}, "added_cations_1e14_per_cm2": {"Yb": 7.26}, "method": "Learned potentials made this structure. NEP89 quenched the two films, and PET-MAD relaxed them, and then, with every mass set to 25 u, melted the middle of the stack at 5000 K, held it at 3200 K for 4.5 ps, cooled it to 1400 K in 9 ps and then to 100 K, and relaxed it. r²SCAN in VASP at 420 eV (PAW, Γ point, dipole correction) then relaxed it for up to 12 steps, towards 0.12 eV/Å. Atoms tagged 0 stayed where the potentials put them, and those tagged 2 moved as one body. A threshold shift is the vacuum step of a blank, which is the same stack with a layer of HfO₂, less this stack's. The learned potential is poor for open 4f shells, so it melted Lu in place of Yb, and only the DFT relaxation tells the two apart. There Yb is trivalent, with its 4f electrons held in the core, so their levels are left out of the gap. Our DFT code has no PAW file of Eu, Gd or Yb with 4f in the core, so VASP calculated these cells. The undoped ones are our DFT code's.", "check_against_measurements": "This method missed its check: for six elements, differences between mean shifts were 0.32 V off, where 0.25 was allowed and predicting no change gives 0.44. That supports a large change's direction, and not its size. The other quantities are unchecked. No measured shift was compared for Yb.", "limits": "There is no silicon channel, gate metal or fixed charge, and the layer was put at the interface by hand. The potentials have no explicit long-range electrostatics. PET-MAD's energies favour large dipoles more than r²SCAN's do, so it probably exaggerates differences between layers. The slab's free faces can set its gap. The melt's height is fixed by an assumed volume for each oxide, which the added thickness mostly repeats.", "note": "This is one small glass. Its step scatters from glass to glass by 0.6 to 1.2 V, depending on the layer, so only the mean of many is a prediction. A state's shares are of its weight inside VASP's PAW spheres, and another division would give other shares.", "zero_of_the_shifts": "The blank only adds HfO₂ to HfO₂, which should shift nothing, yet its vacuum step lies 0.26 ± 0.05 V from that of the stack with no layer, for an unknown cause. So the zero of these shifts is unsure by about that much, and those from the blank were mostly more negative than the measured ones.", "threshold_shift_of_all_cells_V": {"mean": -0.272, "standard_error": 0.088, "cells": 127, "mean_from_the_stack_with_no_layer": -0.004}, "r2SCAN": {"vacuum_step_hafnia_less_silica_eV": -2.092, "slab_gap_eV": 3.94, "highest_filled_state_shares": {"O": 0.94, "Si": 0.01, "Hf": 0.0, "Yb": 0.06}, "lowest_empty_state_shares": {"O": 0.14, "Si": 0.0, "Hf": 0.86, "Yb": 0.0}, "threshold_shift_V": 0.568, "largest_force_left_eV_per_angstrom": 0.214, "dopants": {"Yb": {"effective_coordination_number": 5.0, "oxygen_bond_angstrom": 2.196, "share_of_its_oxygens_on_Si": 0.59, "share_of_its_oxygens_on_Hf": 0.5}}, "Si_O_Si_bridges": 38, "oxygens_on_one_Si": 20, "O_O_bonds": 0}, "structure_from_the_learned_potentials": {"cell_angstrom": [10.5, 10.5, 29.0], "elements": "O Si Si O O O Si O O O O Si O Si Si O Si Si O O O Si Si O O O O O O O O O Si O O O Si Si O O O Si O O O O Si O Si O Si O O O O Si O O Si Si O O Si Si O O Si O Si O O O Hf O O Hf O O Hf O O O Hf Hf Hf O O Hf O O Hf O O Hf O O O Hf O O O O O O Hf Hf O O O O O O O O O O O Hf Hf O O O O O O Hf Hf O O Hf O O Hf Hf Hf O O O O Hf O Hf Hf Hf Yb O O O O O O Yb O O Yb Yb Yb O O O Yb O Yb Yb", "tags": "11011110011110101111101110110111100101000000001100000110011111001001000012212211222112212211122211111112211121121222122111212212221122222111122111111111111111111111", "positions_angstrom": [[1.303, 2.308, 9.52], [1.762, 8.146, 9.335], [0.545, 3.571, 8.752], [2.438, 6.164, 13.08], [0.2, 4.654, 9.856], [9.257, 1.386, 10.252], [3.876, 5.376, 13.224], [4.433, 6.752, 5.165], [5.133, 9.379, 5.661], [6.885, 3.06, 12.185], [4.828, 5.442, 9.355], [9.529, 7.746, 10.588], [5.169, 0.664, 17.8], [8.955, 9.348, 6.801], [3.422, 10.04, 11.092], [5.259, 4.156, 5.221], [8.245, 6.724, 13.177], [6.872, 8.675, 15.163], [7.246, 5.818, 12.286], [5.328, 2.034, 9.908], [3.853, 3.769, 13.819], [8.358, 6.497, 8.055], [8.739, 0.68, 15.488], [4.678, 5.08, 11.893], [0.647, 1.722, 12.248], [4.256, 7.725, 7.602], [8.724, 6.75, 9.614], [9.449, 7.176, 12.115], [6.817, 6.023, 7.979], [4.64, 6.304, 14.368], [9.199, 9.286, 10.46], [3.02, 1.162, 11.355], [5.681, 0.566, 9.389], [9.848, 2.943, 7.778], [9.446, 10.3, 8.015], [2.279, 3.65, 11.54], [4.066, 5.213, 5.599], [1.717, 2.194, 11.104], [5.896, 3.523, 7.631], [5.955, 1.586, 5.706], [10.474, 4.151, 5.488], [6.244, 3.152, 6.085], [1.408, 8.662, 7.838], [2.59, 8.597, 5.598], [10.284, 9.016, 5.876], [8.441, 7.936, 7.375], [7.582, 4.405, 11.544], [10.232, 0.871, 16.241], [6.064, 0.06, 6.319], [7.864, 3.404, 5.899], [1.165, 8.214, 6.305], [2.559, 4.74, 5.151], [1.379, 4.453, 7.654], [7.204, 0.048, 9.536], [9.269, 0.85, 13.951], [1.242, 4.994, 6.103], [0.971, 6.608, 6.134], [2.655, 6.788, 9.321], [3.166, 3.228, 15.219], [8.804, 0.075, 9.505], [4.818, 10.025, 10.305], [7.114, 4.377, 9.965], [9.262, 3.897, 6.563], [3.867, 6.323, 8.392], [2.292, 9.452, 10.084], [5.434, 0.229, 7.819], [4.122, 8.143, 6.004], [0.605, 7.497, 10.305], [6.134, 4.733, 8.692], [9.126, 5.378, 7.205], [7.634, 10.082, 6.162], [3.843, 5.244, 7.198], [3.92, 10.326, 16.297], [5.536, 7.688, 22.032], [5.534, 10.411, 21.838], [0.294, 2.036, 17.984], [9.035, 7.687, 22.03], [7.287, 5.201, 23.793], [9.386, 5.368, 16.163], [3.849, 3.861, 19.75], [9.038, 10.411, 21.839], [0.284, 2.761, 23.843], [9.035, 3.908, 23.42], [9.07, 4.887, 19.84], [7.564, 2.995, 17.457], [3.784, 5.202, 23.794], [9.033, 2.437, 22.03], [0.282, 7.313, 18.327], [3.784, 8.01, 23.845], [7.285, 2.76, 23.849], [8.789, 10.453, 19.656], [0.362, 0.746, 19.812], [3.614, 4.3, 16.338], [9.036, 9.158, 23.422], [0.286, 8.01, 23.845], [0.286, 10.452, 23.796], [5.37, 6.39, 18.202], [1.96, 4.659, 19.697], [6.824, 7.485, 16.273], [3.772, 1.18, 20.168], [7.268, 6.31, 20.192], [2.346, 0.65, 17.787], [3.855, 6.339, 20.252], [0.284, 5.202, 23.794], [2.036, 3.908, 23.42], [3.528, 7.477, 18.568], [1.865, 3.239, 18.186], [0.187, 6.835, 16.42], [7.285, 10.45, 23.796], [1.726, 8.574, 18.92], [9.054, 5.87, 14.272], [9.037, 5.161, 21.836], [5.67, 3.692, 17.832], [2.036, 10.41, 21.839], [5.536, 5.162, 21.837], [5.536, 2.437, 22.033], [1.605, 2.891, 15.001], [5.536, 3.908, 23.42], [7.285, 6.573, 22.32], [9.662, 3.577, 17.103], [7.466, 3.811, 19.454], [0.246, 6.264, 20.161], [2.036, 2.436, 22.031], [7.193, 1.13, 20.285], [3.785, 2.761, 23.846], [3.785, 1.321, 22.322], [5.567, 4.937, 19.679], [7.286, 8.009, 23.847], [2.034, 5.161, 21.837], [2.035, 9.157, 23.421], [0.085, 3.612, 19.773], [9.391, 8.755, 18.669], [0.284, 6.572, 22.319], [5.536, 9.158, 23.422], [0.284, 1.322, 22.32], [2.035, 7.688, 22.029], [3.785, 10.452, 23.797], [3.671, 8.324, 16.722], [7.453, 4.704, 16.297], [2.265, 10.352, 19.643], [8.027, 9.722, 15.682], [7.284, 1.322, 22.322], [3.785, 6.573, 22.319], [5.529, 0.081, 19.693], [5.457, 5.482, 16.231], [3.481, 9.186, 12.423], [7.64, 1.786, 15.884], [7.428, 7.999, 13.763], [7.034, 9.317, 19.344], [5.387, 9.384, 15.002], [9.001, 6.054, 18.138], [8.944, 2.001, 12.151], [2.061, 6.07, 18.285], [2.461, 10.028, 14.91], [4.68, 3.036, 11.632], [3.408, 8.147, 14.174], [3.858, 2.542, 17.981], [3.894, 1.837, 15.718], [9.185, 4.126, 11.903], [8.806, 1.466, 18.362], [7.398, 7.544, 18.371], [4.068, 9.151, 19.584], [0.99, 1.016, 14.368], [0.763, 5.251, 11.696]]}, "structure_after_r2SCAN": {"cell_angstrom": [10.5, 10.5, 29.0], "elements": "O Si Si O O O Si O O O O Si O Si Si O Si Si O O O Si Si O O O O O O O O O Si O O O Si Si O O O Si O O O O Si O Si O Si O O O O Si O O Si Si O O Si Si O O Si O Si O O O Hf O O Hf O O Hf O O O Hf Hf Hf O O Hf O O Hf O O Hf O O O Hf O O O O O O Hf Hf O O O O O O O O O O O Hf Hf O O O O O O Hf Hf O O Hf O O Hf Hf Hf O O O O Hf O Hf Hf Hf Yb O O O O O O Yb O O Yb Yb Yb O O O Yb O Yb Yb", "tags": "11011110011110101111101110110111100101000000001100000110011111001001000012212211222112212211122211111112211121121222122111212212221122222111122111111111111111111111", "positions_angstrom": [[1.293, 2.301, 9.526], [1.734, 8.136, 9.337], [0.545, 3.571, 8.752], [2.305, 6.128, 13.053], [0.154, 4.64, 9.854], [9.175, 1.439, 10.187], [3.752, 5.341, 13.176], [4.433, 6.752, 5.165], [5.133, 9.379, 5.661], [6.793, 3.079, 12.183], [4.828, 5.44, 9.356], [9.507, 7.773, 10.594], [4.786, 0.629, 17.746], [8.955, 9.348, 6.801], [3.375, 10.024, 11.078], [5.259, 4.156, 5.221], [8.091, 6.755, 13.124], [6.674, 8.656, 15.121], [7.145, 5.847, 12.183], [5.332, 1.982, 9.93], [3.752, 3.747, 13.785], [8.358, 6.497, 8.055], [8.505, 0.684, 15.444], [4.554, 5.05, 11.85], [0.535, 1.576, 12.205], [4.256, 7.725, 7.602], [8.721, 6.77, 9.615], [9.335, 7.248, 12.134], [6.817, 6.023, 7.979], [4.477, 6.289, 14.323], [9.234, 9.327, 10.461], [2.98, 1.145, 11.365], [5.67, 0.516, 9.392], [9.848, 2.943, 7.778], [9.446, 10.3, 8.015], [2.126, 3.593, 11.612], [4.066, 5.213, 5.599], [1.632, 2.129, 11.121], [5.896, 3.523, 7.631], [5.955, 1.586, 5.706], [10.474, 4.151, 5.488], [6.244, 3.152, 6.085], [1.408, 8.662, 7.838], [2.59, 8.597, 5.598], [10.284, 9.016, 5.876], [8.441, 7.936, 7.375], [7.512, 4.405, 11.528], [9.98, 0.903, 16.211], [6.064, 0.06, 6.319], [7.864, 3.404, 5.899], [1.165, 8.214, 6.305], [2.559, 4.74, 5.151], [1.379, 4.453, 7.654], [7.183, -0.024, 9.566], [9.063, 0.827, 13.91], [1.242, 4.994, 6.103], [0.971, 6.608, 6.134], [2.649, 6.796, 9.32], [2.936, 3.203, 15.112], [8.785, 0.08, 9.486], [4.78, 9.992, 10.307], [7.109, 4.34, 9.945], [9.262, 3.897, 6.563], [3.867, 6.323, 8.392], [2.236, 9.464, 10.078], [5.434, 0.229, 7.819], [4.122, 8.143, 6.004], [0.584, 7.495, 10.33], [6.134, 4.733, 8.692], [9.126, 5.378, 7.205], [7.634, 10.082, 6.162], [3.843, 5.244, 7.198], [3.743, 10.274, 16.174], [5.175, 7.662, 21.943], [5.174, 10.386, 21.749], [0.008, 2.032, 17.989], [8.674, 7.662, 21.941], [6.926, 5.176, 23.704], [9.075, 5.359, 16.132], [3.53, 3.864, 19.653], [8.677, 10.385, 21.75], [-0.076, 2.735, 23.754], [8.674, 3.883, 23.331], [8.775, 4.856, 19.76], [7.27, 2.972, 17.395], [3.424, 5.176, 23.704], [8.672, 2.411, 21.941], [-0.049, 7.325, 18.266], [3.424, 7.984, 23.756], [6.924, 2.734, 23.76], [8.434, 10.453, 19.584], [0.007, 0.742, 19.805], [3.332, 4.257, 16.266], [8.676, 9.132, 23.333], [-0.075, 7.984, 23.756], [-0.075, 10.427, 23.707], [5.051, 6.367, 18.159], [1.663, 4.69, 19.616], [6.589, 7.463, 16.225], [3.424, 1.162, 20.095], [6.921, 6.282, 20.127], [1.923, 0.738, 17.787], [3.464, 6.314, 20.172], [-0.077, 5.177, 23.704], [1.675, 3.882, 23.331], [3.198, 7.478, 18.51], [1.53, 3.304, 18.096], [-0.165, 6.862, 16.37], [6.924, 10.425, 23.706], [1.404, 8.585, 18.802], [8.817, 5.86, 14.243], [8.676, 5.136, 21.747], [5.367, 3.647, 17.771], [1.675, 10.385, 21.749], [5.175, 5.136, 21.748], [5.175, 2.411, 21.944], [1.387, 2.904, 14.786], [5.175, 3.883, 23.331], [6.924, 6.547, 22.231], [9.349, 3.58, 17.093], [7.157, 3.81, 19.389], [-0.092, 6.26, 20.091], [1.675, 2.41, 21.942], [6.826, 1.114, 20.204], [3.425, 2.735, 23.757], [3.424, 1.296, 22.232], [5.267, 4.894, 19.596], [6.925, 7.984, 23.758], [1.674, 5.136, 21.748], [1.675, 9.132, 23.332], [-0.212, 3.601, 19.731], [9.066, 8.73, 18.687], [-0.076, 6.546, 22.23], [5.175, 9.132, 23.333], [-0.077, 1.296, 22.231], [1.674, 7.662, 21.94], [3.424, 10.426, 23.708], [3.446, 8.316, 16.678], [7.158, 4.678, 16.245], [1.91, 10.343, 19.572], [7.81, 9.717, 15.652], [6.924, 1.296, 22.233], [3.424, 6.547, 22.23], [5.172, 0.047, 19.632], [5.178, 5.454, 16.207], [3.4, 9.157, 12.409], [7.384, 1.78, 15.819], [7.24, 8.008, 13.719], [6.685, 9.33, 19.221], [5.19, 9.385, 14.967], [8.691, 6.049, 18.087], [8.835, 1.972, 12.101], [1.727, 6.096, 18.206], [2.237, 9.942, 14.858], [4.618, 3.003, 11.6], [3.156, 8.072, 14.101], [3.503, 2.529, 17.919], [3.578, 1.778, 15.637], [9.106, 4.113, 11.913], [8.493, 1.454, 18.3], [7.096, 7.521, 18.335], [3.71, 9.132, 19.548], [0.788, 0.955, 14.354], [0.652, 5.182, 11.709]]}, "run_times": ["melt and quench of 2 cells with the learned potential PET-MAD, 64 runs (164 atoms): 2,050 to 5,884 s each on 4 vCPUs (AMD EPYC, Intel Xeon).", "r²SCAN relaxation in VASP, 128 runs (164 atoms): 921 to 14,231 s each on 16 vCPUs (AMD EPYC, Intel Xeon).", "HSE06 single point in VASP, 4 runs (164 atoms): 1,206 to 1,840 s each on 16 vCPUs (AMD EPYC)."]}